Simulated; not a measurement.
{"formula": "Gd2S3", "space_group": "Pnma", "property": "Bader charges", "method": {"name": "r²SCAN, with Bader's analysis of the density", "program": "our DFT code", "known_error": "In our tests on over 100 crystals, our DFT code's and VASP's mean charges of an element differed by 0.01 e in the median, and by about 0.3 e at most, in perchlorates, where our DFT code's match a calculation with all the electrons."}, "notes": ["A Bader charge is not an oxidation state: in a salt it's usually smaller, and in an alloy it also counts how the atoms share the space.", "Our own script averages the atoms' charges, and gives any maximum of the density on a bond between two like atoms of a non-metal or metalloid to those atoms.", "The remaining notes are on the crystal's structure and ground state.", "r²SCAN can choose the wrong magnetic order, or give one to a crystal that really has none."], "values": {"mean_charges_e": {"Gd": 1.93, "S": -1.29}, "mean_basin_volumes_Å3": {"Gd": 16.4, "S": 26.2}}, "structure": {"cell": {"a": 7.373, "b": 3.939, "c": 15.319}, "sites": [["Gd", "4c", 0.1412, 0.25, 0.2048], ["Gd", "4c", 0.2657, 0.25, 0.9572], ["S", "4c", 0.0107, 0.25, 0.3922], ["S", "4c", 0.1504, 0.25, 0.7813], ["S", "4c", 0.3754, 0.25, 0.5677]], "relaxed_in": "r²SCAN", "starting_structure": "a measured one from the Crystallography Open Database"}, "ground_state": {"method": "r²SCAN", "program": "our DFT code", "energy_above_hull_meV_per_atom": 0, "magnetic_order": "antiferromagnetic"}, "notes_on_the_results": {"notes": ["The remaining notes are on the crystal's structure and ground state.", "At its size, the gap in r²SCAN is typically 20 to 40% too narrow, by our tests, and can be under half the real one."]}, "run_times": {"this_property": ["Our DFT code, r²SCAN single point with Bader charges (20 atoms, 100 k-points, spin-polarised): 86 s on 16 vCPUs (AMD EPYC)."]}}